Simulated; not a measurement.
{"film": "amorphous Ga₂O₃", "defect": "an oxygen vacancy", "method": "Plane-wave PAW DFT in VASP 6.6.1, with the potentials In_d, Ga_d_GW, Zn, O and H, at 450 eV, in a periodic amorphous cell of about 72 metal atoms, made self-consistent at the one k-point (¼, ¼, ¼). Each run begins with a rough one in PBEsol, which in a charged cell gives a BRMIX warning, as it starts from neutral atoms. Every run is a single point at a structure that r²SCAN relaxed in our DFT code, in a cell that a learned potential had quenched. A defect's structure is a minimum from a search about one site. It needn't be the lowest there, nor its charge the stable one. The cell has one defect for about 100 O, and a uniform background cancels any charge. Its O are matched to the perfect film's by the least movement, which also names any vacant site, and a distance from the defect is from the nearest of that site and its H. r²SCAN and LAK are meta-GGAs, and HSE06 is a screened hybrid. A hyperfine coupling, as ESR or ENDOR sees it, is between the cell's one unpaired electron and a nucleus, with the atoms at rest, scalar relativity and no spin–orbit coupling. It has an isotropic (Fermi contact) part and a dipolar one, and its principal values include both. The core's polarisation is included for O, and left out for the metals. The nuclear g-factors are 5.586 for ¹H, −0.758 for ¹⁷O, 1.231 for ¹¹⁵In, 1.344 for ⁶⁹Ga and 0.350 for ⁶⁷Zn, from PySCF's table. An atom's spin is that within its own sphere, so the atoms' spins add up to less than one, and H's small sphere holds only about 37% of a neutral H atom's. The spread is the share of the atoms over which the spin lies, by the participation ratio of their spins' sizes. The pattern's standard deviation is that in field of all the ESR lines together, resolved splittings included, from the couplings of all the cell's In, Ga and H, taken as those isotopes, over all directions, at a g of 2 and in a much greater field. It isn't one line's width, and where one nucleus gives most of it, ESR may see separate lines. In, Ga and Zn count as bonded to O within 2.65, 2.35 and 2.5 Å, and to H within 2.45, 2.2 and 2.25, and H to O within 1.3.", "film's_making": "The film is modelled by 8 cubic, periodic and stoichiometric cells of 180 atoms, with no surface and no hydrogen of their own. A learned potential cooled each from a melt, at 10 K/ps from 1,900 to 700 K, at no pressure. r²SCAN relaxed the cells to zero pressure, though a cube keeps a shear stress of about 1 GPa, and aged them: it put a vacancy (neutral, and +2) or a proton at each O, or a hydride beside each metal atom, relaxed, undid that and relaxed again, and kept any form that was over 0.04 eV lower with no O–O or metal–metal bond. A wider search can still find lower ones. A sputtered or ALD film isn't made so, and its structure may differ.", "known_errors": "Such a form is almost never the stable one, and many sites have none. Of about 2,100, 99% lay over the mean of the two neighbouring charges in HSE06, and a neutral H atom by 1.7 to 3.2 eV. In eight small radicals in r²SCAN, each element's largest principal values were on average within 3% of those of PySCF with all electrons. In another, whose spin lies in a p orbital of O, r²SCAN's isotropic part there was 50% too large, and HSE06's 4%. At a Zn with spin in its d shell, the core's term that is left out can exceed the isotropic coupling. In six defects' cells in r²SCAN, four k-points moved the largest isotropic coupling by at most 3%, though in three the gap closed, so a larger cell, which wasn't tried, might not hold the electron so. LAK's and HSE06's values are at r²SCAN's structure, and would differ at their own. No second code has repeated a film.", "lab_check": "Against the largest principal values at ten nuclei, of interstitial Zn in ZnSe, H in CaF₂, muonium in MgO and the radicals ZnH, GaO and InO, HSE06's median miss was 5%, with eight within 30%, which passes our bars of 15% and three quarters. r²SCAN's was 5%, and LAK's 6%. But the only Ga and In among them, in GaO and InO, were 46 and 68% too small in HSE06, 30 and 44% in r²SCAN, and 10 and 12% in LAK. We found no measured coupling of a vacancy, or in a film.", "series": "Hyperfine couplings: oxygen vacancies in amorphous Ga₂O₃", "cell": {"name": "cell 3, site 144", "atoms_with_no_defect": "Ga72 O108", "side_Å": 12.74, "film's_density_g/cm³": 5.26}, "charge": "+1", "metals_about_the_vacant_site_in_the_perfect_film": "Ga3", "atoms_within_4_Å_of_the_defect_or_described_below,_by_their_numbers_in_this_cell,_xyz_in_Å": "the vacant site: 0.00 0.00 0.00; Ga 58: -0.80 0.48 1.62; Ga 41: 1.67 -1.34 1.11; O 127: 2.22 -1.25 -0.69; O 153: 0.27 -0.86 2.51; O 159: -2.88 -0.46 -0.47; Ga 25: -2.35 0.64 -1.76; O 150: 2.47 0.18 1.80; O 126: -0.87 0.93 -2.83; O 123: 2.28 1.10 -1.91; Ga 18: 0.92 0.50 -3.01; O 113: -0.79 2.96 0.96; O 89: -1.45 -2.90 -0.75; O 103: 0.79 -3.02 1.19; O 87: 0.06 1.58 2.96; O 97: -2.63 0.43 2.06; O 155: 2.24 2.54 0.80; O 88: 0.90 -1.36 -3.15; Ga 67: 2.34 2.69 -0.97; O 72: -2.90 2.18 -0.84; Ga 29: 2.01 -2.44 -2.11; Ga 20: -0.94 3.62 -0.78; O 149: 0.73 3.38 -1.65; Ga 62: -3.18 -2.24 -0.26; Ga 56: 3.71 -0.09 -1.21; Ga 10: -3.59 1.38 0.76; Ga 16: 1.68 0.64 3.50; O 144: -1.75 -2.86 2.08; Ga 66: -3.46 0.27 3.83; Ga 11: -0.37 -2.42 3.24; Ga 22: -0.95 1.57 4.57", "electrons": "one more than O²⁻, OH⁻, H⁻ and H₂ need", "spin's_spread": {"r²SCAN": 0.019, "LAK": 0.019, "HSE06": 0.017}, "atom_with_the_most_spin_in_its_sphere": {"r²SCAN": "Ga 58", "LAK": "Ga 58", "HSE06": "Ga 58"}, "nuclei,_which_are_any_H_and_the_atoms_with_the_most_spin_or_contact_density": [{"nucleus": "⁶⁹Ga of atom 58", "neighbours": "O at 1.88, 1.92 and 1.93 Å; nearest metal Ga at 3.06 Å", "from_the_defect_Å": 1.87, "in_the_perfect_film": "O at 1.86, 1.86, 1.91, 2.05 and 2.09 Å; nearest metal Ga at 2.94 Å", "moved_from_there_Å": 0.3, "spin_in_s,_p_and_d": {"r²SCAN": "0.198 0.131 -0.001", "LAK": "0.202 0.128 -0.003", "HSE06": "0.205 0.130 0.002"}, "isotropic_coupling_MHz": {"r²SCAN": 3911, "LAK": 4054, "HSE06": 4000}, "principal_values_MHz": {"r²SCAN": [3832, 3834, 4068], "LAK": [3970, 3973, 4218], "HSE06": [3919, 3921, 4160]}}, {"nucleus": "¹⁷O of atom 153", "neighbours_(and_how_many_O_each_metal_has)": "Ga at 1.83 Å (4 O), Ga at 1.92 Å (3 O), Ga at 2.04 Å (5 O), Ga at 2.29 Å (6 O)", "from_the_defect_Å": 2.67, "in_the_perfect_film": "Ga at 1.83 Å (4 O), Ga at 1.99 Å (5 O), Ga at 2.09 Å (5 O), Ga at 2.09 Å (5 O)", "moved_from_there_Å": 0.14, "spin_in_s,_p_and_d": {"r²SCAN": "0.008 0.064 0.000", "LAK": "0.008 0.068 0.000", "HSE06": "0.008 0.063 0.000"}, "isotropic_coupling_MHz": {"r²SCAN": -72.8, "LAK": -74.3, "HSE06": -72.8}, "principal_values_MHz": {"r²SCAN": [-59.7, -59.9, -98.9], "LAK": [-61.4, -61.8, -99.9], "HSE06": [-59.6, -59.9, -98.8]}}, {"nucleus": "¹⁷O of atom 113", "neighbours_(and_how_many_O_each_metal_has)": "Ga at 1.87 Å (4 O), Ga at 1.98 Å (5 O), Ga at 2.10 Å (6 O)", "from_the_defect_Å": 3.21, "in_the_perfect_film": "Ga at 1.90 Å (5 O), Ga at 2.01 Å (5 O), Ga at 2.05 Å (5 O)", "moved_from_there_Å": 0.26, "spin_in_s,_p_and_d": {"r²SCAN": "0.006 0.043 0.000", "LAK": "0.006 0.047 0.000", "HSE06": "0.006 0.039 0.000"}, "isotropic_coupling_MHz": {"r²SCAN": -55.4, "LAK": -58.2, "HSE06": -52.6}, "principal_values_MHz": {"r²SCAN": [-46.8, -46.9, -72.6], "LAK": [-49.3, -49.4, -75.8], "HSE06": [-44.6, -44.7, -68.5]}}, {"nucleus": "⁶⁹Ga of atom 66", "neighbours": "O at 1.92, 1.93, 1.94, 1.96 and 2.01 Å; nearest metal Ga at 2.92 Å", "from_the_defect_Å": 5.17, "in_the_perfect_film": "O at 1.91, 1.92, 1.94, 2.04, 2.05 and 2.30 Å; nearest metal Ga at 2.96 Å", "moved_from_there_Å": 0.08, "spin_in_s,_p_and_d": {"r²SCAN": "0.004 0.003 0.001", "LAK": "0.004 0.003 0.001", "HSE06": "0.004 0.003 0.001"}, "isotropic_coupling_MHz": {"r²SCAN": 88.2, "LAK": 80.2, "HSE06": 78.7}, "principal_values_MHz": {"r²SCAN": [85.4, 86.0, 93.4], "LAK": [77.3, 77.8, 85.7], "HSE06": [75.9, 76.4, 83.9]}}, {"nucleus": "⁶⁹Ga of atom 11", "neighbours": "O at 1.83, 1.84, 1.86 and 1.86 Å; nearest metal Ga at 2.93 Å", "from_the_defect_Å": 4.06, "in_the_perfect_film": "O at 1.83, 1.84, 1.84 and 1.86 Å; nearest metal Ga at 3.01 Å", "moved_from_there_Å": 0.11, "spin_in_s,_p_and_d": {"r²SCAN": "0.002 0.002 0.001", "LAK": "0.002 0.002 0.001", "HSE06": "0.002 0.003 0.001"}, "isotropic_coupling_MHz": {"r²SCAN": 49.3, "LAK": 41.8, "HSE06": 44.8}, "principal_values_MHz": {"r²SCAN": [46.5, 47.4, 54.1], "LAK": [38.9, 39.7, 46.7], "HSE06": [42.0, 42.9, 49.5]}}, {"nucleus": "⁶⁹Ga of atom 22", "neighbours": "O at 1.78, 1.85, 1.89, 1.91 and 2.32 Å; nearest metal Ga at 2.92 Å", "from_the_defect_Å": 4.92, "in_the_perfect_film": "O at 1.81, 1.86, 1.92, 1.94 and 2.10 Å; nearest metal Ga at 2.92 Å", "moved_from_there_Å": 0.12, "spin_in_s,_p_and_d": {"r²SCAN": "0.001 0.001 0.001", "LAK": "0.001 0.001 0.001", "HSE06": "0.001 0.001 0.001"}, "isotropic_coupling_MHz": {"r²SCAN": 25.4, "LAK": 22.0, "HSE06": 21.8}, "principal_values_MHz": {"r²SCAN": [24.2, 24.9, 27.1], "LAK": [20.8, 21.4, 23.9], "HSE06": [20.6, 21.3, 23.5]}}], "ESR_pattern's_standard_deviation_mT": {"whole": {"r²SCAN": 156.3, "LAK": 162.0, "HSE06": 159.9}, "without_the_nucleus_that_adds_most": {"r²SCAN": 4.4, "LAK": 3.9, "HSE06": 3.9}}, "run_times": ["r²SCAN single point with spin, and hyperfine couplings, in VASP (179 atoms): 1,565 s on 16 vCPUs (AMD EPYC).", "LAK single point with spin, and hyperfine couplings, in VASP (179 atoms): 2,993 s on 16 vCPUs (Intel Xeon).", "HSE06 single point with spin, and hyperfine couplings, in VASP (179 atoms): 4,479 s on 32 vCPUs (AMD EPYC)."]}